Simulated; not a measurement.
{"defect": "Mo in place of Hf", "place": "2.2 Å from the electrode's outer plane at interface 1", "stack": "monoclinic HfO₂(010) between Mo(110) electrodes", "series": ["Mo in place of the oxide's cation, in a stack of monoclinic HfO₂(010) between Mo(110) electrodes, by its depth", "Impurities in place of the oxide's cation at interface 1, in a stack of monoclinic HfO₂(010) between Mo(110) electrodes, by the element", "Mo in place of the oxide's cation at the interface, for monoclinic HfO₂ between electrodes, by the electrode"], "model": "The clean cell has 243 atoms and an area of 107 Å², with sides of 10.6 and 10.2 Å. It repeats the electrode and the oxide with no vacuum, so it's a shorted capacitor with two interfaces, whose outer planes of metal are 21.0 Å apart. The electrode is 5 atomic planes of bcc Mo(110). It's strained by +2.5% and −1.0% in the plane, to fit the oxide, which has r²SCAN's lattice. The oxide has its exact formula, with no further oxygen for the electrode. From interface 1 to 2, its planes of 8 cations have 8, 16, 16, 16, 16, 16, 16 and 8 O atoms before, between and after them. The learned potential PET-MAD annealed its faces from 2200 K, with springs that kept the electrode whole and the layers from mixing. r²SCAN took the lowest of 3 such stacks, tried 14 local disturbances on it (none of the last round lowered it by over 0.06 eV), and relaxed its atoms and period. It is one model, and a real interface has many structures.", "method": "Plane-wave PAW DFT, with waves that fade out about a cutoff of 510 eV and end at 561, a shifted 2×2×1 k-mesh and 0.2 eV of Gaussian smearing, extrapolated to none. The meta-GGA r²SCAN relaxed all the atoms. The screened hybrid HSE06, the meta-GGA LAK and the GGA PBEsol are single points on its structures. Each functional's last run had a search for lower electronic states, and a free spin unless a note says otherwise. A hybrid gives the oxide the widest gap of these, and is the least suited to the metal. The learned potential PET-MAD relaxed 12 starts at this site. r²SCAN relaxed 4 of the resulting forms. Before r²SCAN's lowest form was chosen, another learned potential relaxed 64 distortions of the best so far, and r²SCAN relaxed 3 of the new forms that it gave. The lattice is the clean stack's. Every formation energy includes r²SCAN's step to a 4×4×1 mesh, which is −0.05 eV. The oxide's band edges are its bulk's in the same functional, lined up by the potential at its inner atoms. The cell is neutral, so any charge on the defect comes from the electrodes, whose Fermi level sets it. Every value is for this cell's 9.4 × 10¹³ defects per cm², with no correction to a lone defect. Inside the oxide that density favours smaller charges, lowers a positive defect's levels and raises a negative one's. No value has vibrations or temperature.", "known_errors": "Against 10 measured barriers for electrons, in stacks with stoichiometric interfaces, HSE06 was 1.34 eV off on average (42% of their size), mostly too low. That failed our check, as it did no better between like cases than predicting no change. Against 8 measured barriers for electrons, in stacks with oxidised interfaces, HSE06 was 0.80 eV off on average (25% of their size), mostly too low. That failed our check, as it did no better between like cases than predicting no change. A defect's shift of the barrier had the measured sign in 9 of 9 cases in HSE06, as a median over sites, though 7 of those medians were under 0.1 eV. No formation energy or size of a shift was checked. Where this model's barriers differ from a real gate's, a defect inside the oxide can take another charge there, and its energy differs by about its charge times that. In r²SCAN, doubling the cell's area (at one k-point) lowered the formation energies of charged defects inside the oxide by 0.07 to 0.21 eV in HfO₂ (four cases, averaging 3.5% of their mean size) and by 0.4 to 0.5 eV in SiO₂ (three, 23%). It moved two in amorphous Al₂O₃ by −0.1 and +0.7 eV, the second of which had rebuilt the small cell's glass, and two at an interface by up to 0.06 eV. A harder search, from other random starts, agreed within 0.02 eV in 22 of 23 sampled cases, and lowered one O vacancy in a glass by 1.4 eV (23%). Both used only PET-MAD. Further starts from another learned potential lowered 5 of 50 cases by over 0.1 eV, by a median of 0.4 eV (19%) and up to 4.8, and the method says whether this case had those. No search annealed, so a lower form can still be missed, above all in a glass.", "notes": ["In r²SCAN the bonding also changed over 5 Å from the defect (Mo68–O76, O76–Hf89 and Mo71–O76), which is particular to this model, and the bands' shifts include that dipole. Atoms there moved by up to 1.7 Å, so in another cell the energy could differ by half an eV or more.", "The barrier's shift is this form's, and not the defect's in general. In r²SCAN another form, in which no atom has left its site, is 0.55 eV higher, and at this cell's density shifts it by +0.40 eV instead of +0.24."], "conventions": "A formation energy exchanges atoms with bcc Mo and hcp Hf. A solid element has its r²SCAN structure and no spin, and a hybrid's energy for a metal is a doubtful zero. Edges and peaks count from the Fermi level, and the near atoms' places from the defect, with z rising through the oxide from interface 1 to 2. The barrier runs from the Fermi level to the oxide's conduction edge. The bands' shift fades towards a far electrode because the two are shorted. The barrier's shift follows that of the bands back to the nearer interface, and a positive one raises the electrode's effective work function. A peak is one in the density of Kohn–Sham states on the oxide's atoms near the defect, between −5 and +2.8 eV, and isn't a charge transition level. An orbital of both spins that lay wholly on those atoms would count as two states.", "the_site_in_the_clean_stack_in_r²SCAN": [{"atom": "Hf84", "bonds_angstrom": ["O 2.03", "O 2.07", "O 2.10", "O 2.11", "O 2.20", "Mo 3.41"], "bader_charge": 2.4}], "formation_energy_eV": {"HSE06": 3.87, "LAK": 3.39, "r²SCAN": 3.77, "PBEsol": 3.56}, "electron_barrier_of_the_clean_interface_eV": {"HSE06": 1.49, "LAK": 1.26, "r²SCAN": 1.12, "PBEsol": 0.87}, "shift_of_that_barrier_eV": {"HSE06": 0.28, "LAK": 0.24, "r²SCAN": 0.24, "PBEsol": 0.2}, "agreement_of_the_functionals": {"formation_energy": "the same sign in all, with a spread of 0.48 eV, or 13% of its mean size", "shift_of_the_barrier": "the same sign in all, with a spread of 0.08 eV, or 33% of its mean size"}, "relaxed_structure": {"r²SCAN": {"bonds_angstrom": {"Mo244": {"O79": 2.02, "O100": 2.16, "O97": 2.45, "O92": 2.45, "Mo65": 2.63, "Mo64": 2.97}}, "new_bonds_between_host_atoms_angstrom": {"Mo68–O76": 2.37, "Mo68–O80": 2.14, "Mo71–O80": 2.15, "O76–Hf89": 2.2}, "broken_bonds_angstrom": {"Mo71–O76": 3.42, "O76–Hf88": 3.89}, "largest_move_of_a_host_atom_angstrom": {"within 5 Å": 1.67, "beyond": 1.72}, "near_atoms_angstrom": {"Mo244": [0.0, 0.0, 0.0], "O79": [1.87, 0.36, -0.69], "O100": [-1.14, 0.5, 1.77], "O97": [1.54, 0.59, 1.81], "O92": [0.42, -2.01, 1.34], "Mo65": [-1.27, 1.12, -2.01], "Mo61": [1.13, -0.92, -2.21], "Mo64": [-1.43, -1.52, -2.11], "Mo62": [1.26, 1.9, -2.06], "Hf90": [-2.39, 1.93, 0.64], "O94": [-0.72, 2.97, 1.37], "Hf88": [-1.11, -3.09, 0.77], "Hf91": [2.8, 1.84, 0.68], "Hf110": [0.32, 1.9, 2.85], "O83": [1.51, 3.27, -0.33], "O104": [-2.24, -2.07, 2.17], "O80": [-2.39, -2.83, -0.83]}}}, "other_minima_without_the_electronic_search": {"r²SCAN": [{"eV_higher": 0.48, "bonded_to": "four O and two Mo"}, {"eV_higher": 0.55, "bonded_to": "three O and two Mo"}, {"eV_higher": 0.67, "bonded_to": "four O and one Mo"}]}, "electrons": {"HSE06": {"oxide_edges_nearest_the_defect_in_the_clean_stack_eV": {"valence": -4.2, "conduction": 1.49}, "those_edges_as_the_layer_of_defects_shifts_them_eV": {"valence": -4.04, "conduction": 1.65}, "peaks_that_it_adds_in_that_gap": [{"eV": -2.1, "state": "filled", "states_on_the_near_atoms": 1.1, "mostly_on": ["Mo244"]}, {"eV": -1.28, "state": "filled", "states_on_the_near_atoms": 1.1, "mostly_on": ["Mo244"]}], "bader_electrons_gained_by_the_electrode": -1.06, "bader_charges": {"Mo244": 0.81, "O79": -1.26, "O100": -1.38, "O97": -1.35, "O92": -1.31, "Mo65": -0.24, "Mo64": 0.31}, "their_changes_from_the_clean_stack": {"O79": 0.09, "O100": 0.04, "O97": 0.04, "O92": 0.05, "Mo65": 0.14, "Mo64": -0.02}, "spin_on_the_near_atoms_muB": 0.45, "shift_of_the_oxide's_bands_eV_by_distance_from_that_interface": {"5 Å": 0.17, "8 Å": 0.18, "11 Å": 0.12, "14 Å": 0.08, "17 Å": 0.03}}, "LAK": {"oxide_edges_nearest_the_defect_in_the_clean_stack_eV": {"valence": -3.54, "conduction": 1.26}, "those_edges_as_the_layer_of_defects_shifts_them_eV": {"valence": -3.41, "conduction": 1.39}, "peaks_that_it_adds_in_that_gap": [{"eV": -1.9, "state": "filled", "states_on_the_near_atoms": 1.2, "mostly_on": ["Mo244"]}, {"eV": -1.1, "state": "filled", "states_on_the_near_atoms": 1.1, "mostly_on": ["Mo244"]}], "bader_electrons_gained_by_the_electrode": -1.09, "bader_charges": {"Mo244": 0.8, "O79": -1.26, "O100": -1.38, "O97": -1.35, "O92": -1.32, "Mo65": -0.25, "Mo64": 0.33}, "their_changes_from_the_clean_stack": {"O79": 0.09, "O100": 0.03, "O97": 0.04, "O92": 0.05, "Mo65": 0.14, "Mo64": -0.01}, "spin_on_the_near_atoms_muB": 0.64, "shift_of_the_oxide's_bands_eV_by_distance_from_that_interface": {"5 Å": 0.14, "8 Å": 0.15, "11 Å": 0.1, "14 Å": 0.07, "17 Å": 0.02}}, "r²SCAN": {"oxide_edges_nearest_the_defect_in_the_clean_stack_eV": {"valence": -3.47, "conduction": 1.12}, "those_edges_as_the_layer_of_defects_shifts_them_eV": {"valence": -3.34, "conduction": 1.24}, "peaks_that_it_adds_in_that_gap": [{"eV": -1.81, "state": "filled", "states_on_the_near_atoms": 1.1, "mostly_on": ["Mo244"]}, {"eV": -0.9, "state": "filled", "states_on_the_near_atoms": 1.2, "mostly_on": ["Mo244"]}], "bader_electrons_gained_by_the_electrode": -1.02, "bader_charges": {"Mo244": 0.8, "O79": -1.23, "O100": -1.35, "O97": -1.33, "O92": -1.29, "Mo65": -0.22, "Mo64": 0.32}, "their_changes_from_the_clean_stack": {"O79": 0.09, "O100": 0.04, "O97": 0.05, "O92": 0.05, "Mo65": 0.14, "Mo64": -0.02}, "spin_on_the_near_atoms_muB": 0.0, "shift_of_the_oxide's_bands_eV_by_distance_from_that_interface": {"5 Å": 0.14, "8 Å": 0.15, "11 Å": 0.1, "14 Å": 0.07, "17 Å": 0.02}}, "PBEsol": {"oxide_edges_nearest_the_defect_in_the_clean_stack_eV": {"valence": -3.1, "conduction": 0.87}, "those_edges_as_the_layer_of_defects_shifts_them_eV": {"valence": -3.0, "conduction": 0.97}, "peaks_that_it_adds_in_that_gap": [{"eV": -1.7, "state": "filled", "states_on_the_near_atoms": 1.1, "mostly_on": ["Mo244"]}, {"eV": -0.89, "state": "filled", "states_on_the_near_atoms": 1.3, "mostly_on": ["Mo244"]}], "bader_electrons_gained_by_the_electrode": -0.93, "bader_charges": {"Mo244": 0.79, "O79": -1.17, "O100": -1.29, "O97": -1.27, "O92": -1.23, "Mo65": -0.2, "Mo64": 0.29}, "their_changes_from_the_clean_stack": {"O79": 0.09, "O100": 0.04, "O97": 0.05, "O92": 0.05, "Mo65": 0.11, "Mo64": -0.02}, "spin_on_the_near_atoms_muB": 0.0, "shift_of_the_oxide's_bands_eV_by_distance_from_that_interface": {"5 Å": 0.11, "8 Å": 0.12, "11 Å": 0.09, "14 Å": 0.06, "17 Å": 0.01}}}, "run_times": ["search of the defect's forms with the learned potential PET-MAD (243 atoms): 136 s on 16 vCPUs (Intel Xeon).", "relaxation with r²SCAN, 9 runs (243 atoms): 127 to 1,120 s each on 16 vCPUs (AMD EPYC, Intel Xeon).", "single point with r²SCAN, 4 runs (243 atoms): 264 to 975 s each on 32 vCPUs (AMD EPYC).", "relaxations with a learned potential, and not DFT (243 atoms): 15 s on one shared H100.", "single point with HSE06, 2 runs (243 atoms): 222 to 350 s each on one H200.", "single point with LAK, 2 runs (243 atoms): 887 to 2,719 s each on 32 vCPUs (AMD EPYC, Intel Xeon).", "single point with PBEsol, 2 runs (243 atoms): 430 to 965 s each on 32 vCPUs (AMD EPYC, Intel Xeon)."]}